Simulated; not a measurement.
{"formula": "Y3WC3", "space_group": "Cmcm", "property": "orbital make-up of the electronic states", "method": {"name": "r²SCAN, with Löwdin's projections of the states", "program": "our DFT code", "known_error": "In our tests on 61 crystals, our DFT code and VASP agreed within 0.05 eV on a centre and 1 point on a share nine times in ten, but another choice of orbitals often changes a share by 10 to 60% of itself, and typically moves a centre by 0.1 eV, or by 0.3 for an early metal's d and 0.7 for a metal's p."}, "notes": ["Our DFT code projects the states on free atoms' orbitals, made orthogonal by Löwdin's method, and our own script averages over energy, so counts and shares are approximate.", "A shell's centre is the mean energy of the middle 80% of its filled states, over all its element's atoms, and its marks are the means around their 10% and 90% points. Its count includes its share of the bonds, so a formally empty shell has one too.", "Energies are from the Fermi level, and states are counted down to −17 eV. A shell may have gaps between its marks, so its centre is a mean and needn't be a level. Weight in a distant band can pull a mark far out, and the centre too.", "Densities of states are of both spins, and are converged to about 5%, except beside narrow peaks and in dips. Those at the Fermi level are averaged over about 0.1 eV, so beside a steep edge they take in its tail.", "The rest of the states lies in shells that aren't named, such as most elements' outer s, or in no orbital, as between the atoms. Most metals' empty p shells aren't projected on, so their neighbours' counts and shares take in part of that weight.", "The d shell of Y is wide enough to take in part of the neighbours' states, so its weight in the filled states and at the Fermi level can be too high.", "These states are calculated without spin–orbit coupling, which would split W 5d."], "caution": "The crystal's structure or ground state is in some doubt; see the notes after the results.", "structure": {"cell": {"a": 8.813, "b": 10.609, "c": 5.17}, "sites": [["Y", "4c", 0, 0.1105, 0.25], ["Y", "8g", 0.2149, 0.3843, 0.25], ["W", "4c", 0, 0.6919, 0.25], ["C", "4c", 0, 0.876, 0.25], ["C", "8g", 0.2057, 0.6189, 0.25]], "relaxed_in": "r²SCAN", "starting_structure": "a calculated one from the Alexandria database"}, "values": {"filled_shells": {"Y 4d": {"electrons_per_atom": 1.9, "centre_eV": null, "lower_mark_eV": null, "upper_mark_eV": -0.6}, "W 5d": {"electrons_per_atom": 4.6, "centre_eV": null, "lower_mark_eV": null, "upper_mark_eV": -1.3}, "C 2p": {"electrons_per_atom": 3.3, "centre_eV": -2.57, "lower_mark_eV": -4.1, "upper_mark_eV": -1.4}}, "states_at_the_fermi_level_per_eV_per_atom": 0.31, "mean_states_per_eV_per_atom_in_ranges_from_the_fermi_level": {"−1.5 to 0 eV": 0.35, "−0.3 to 0 eV": 0.38, "0 to 0.3 eV": 0.28, "0 to 1.5 eV": 0.38}, "shares_at_the_fermi_level_percent": {"Y 4d": 67, "W 5d": 15, "C 2p": 10, "the rest": 8}, "states_at_the_fermi_level_per_eV_per_atom_of_its_element": {"Y 4d": 0.48, "W 5d": 0.32, "C 2p": 0.074}}, "ground_state": {"method": "r²SCAN", "program": "our DFT code", "energy_above_hull_meV_per_atom": 0, "magnetic_order": "ferromagnetic", "kind_of_order_is_decided_in_this_method": false}, "notes_on_the_results": {"notes": ["Part of Y 4d lies far down, among the s bands, which pull its lower mark down to −8.6 eV, and can pull its centre too, which comes out at −2.78 eV, so neither is given as a value.", "Part of W 5d lies far down, among the s bands, which pull its lower mark down to −7.4 eV, and can pull its centre too, which comes out at −3.00 eV, so neither is given as a value.", "Within 1.5 eV of the Fermi level the density of states, per eV and atom and averaged over about 0.1 eV, is highest (1.07) at the lower end of that range. Within 1.5 eV of the Fermi level it is lowest (0.046) at −0.65 eV.", "The remaining notes are on the crystal's structure and ground state.", "The magnetic order is undecided, since a rougher run with opposed spins, which are slight within the atomic spheres, ended near or below parallel spins and wasn't followed up. DFT often gives a metal weak moments that the real one lacks, so this one's may not be real."]}, "run_times": {"this_property": ["Our DFT code, r²SCAN single point with density of states (14 atoms, 252 k-points, 1,300-point k-mesh for the density of states, spin-polarised): 65 s on 16 vCPUs (AMD EPYC)."]}}